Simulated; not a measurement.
{"material": "amorphous Ag₂₅Ge₉Te₆₆", "nominal_atomic_percent": {"Ag": 25.0, "Ge": 9.0, "Te": 66.0}, "how_its_cells_were_made": "The learned potential PET-MAD-S 1.6 cooled 6 melts of about 100 atoms (starting temperature 1000 to 1100 K) at 7.5 to 8.7 K/ps, under 1 GPa and with its pressure corrected to DFT's, to 45% of their starting temperature, and then to 300 K in a few ps. VASP, in r²SCAN+rVV10 without spin, then relaxed each glass's atoms and volume at 0 K. The melts were cooled under a load, which was chosen to bring six trial glasses near their measured densities. So fast a quench leaves more disorder than a real glass has, and the composition may really crystallise or unmix.", "cell": "Number 1 of 6. One cell's values scatter about the glass's.", "atoms_in_the_cell": {"Ag": 24, "Ge": 9, "Te": 64}, "structure": {"method": "A learned potential's quench, last relaxed in r²SCAN+rVV10 by our DFT code.", "cubic_cell_side_angstrom": 14.308, "positions_angstrom": {"Ag": [[11.96, 2.35, 9.03], [5.11, 10.69, 2.94], [4.08, 13.3, 13.87], [7.38, 3.13, 3.43], [8.37, 13.97, 0.83], [2.31, 10.05, 12.89], [6.69, 8.28, 4.07], [3.17, 11.8, 4.83], [1.77, 14.16, 9.33], [10.59, 5.4, 12.84], [7.5, 1.76, 13.33], [13.83, 0.77, 5.51], [12.64, 10.41, 13.35], [5.96, 13.35, 5.67], [0.67, 8.15, 2.89], [3.51, 1.21, 3.03], [13.92, 0.06, 13.98], [10.72, 7.21, 4.83], [12.09, 9.38, 1.66], [10.5, 6.5, 7.88], [3.13, 5.41, 8.07], [12.93, 6.02, 11.4], [13.15, 5.71, 8.52], [13.34, 1.39, 11.44]], "Ge": [[8.17, 7.6, 10.67], [13.41, 10.01, 9.88], [9.38, 6.31, 2.8], [10.62, 12.47, 11.99], [0.92, 8.61, 6.65], [6.27, 13.11, 10.92], [3.49, 1.45, 13.08], [12.26, 10.62, 3.87], [12.07, 3.57, 3.57]], "Te": [[2.64, 6.14, 13.58], [2.22, 6.54, 5.69], [10.5, 9.81, 5.68], [4.46, 9.38, 5.36], [11.13, 2.21, 12.95], [14.0, 1.89, 2.94], [3.61, 2.0, 10.39], [3.14, 12.91, 2.2], [6.14, 7.27, 13.73], [11.66, 8.69, 11.44], [4.44, 3.19, 6.93], [11.83, 13.89, 8.62], [4.4, 9.46, 0.52], [3.15, 7.24, 1.81], [10.27, 11.64, 0.18], [4.6, 3.59, 0.12], [1.1, 5.31, 10.16], [6.12, 1.57, 1.49], [7.78, 1.05, 5.31], [7.99, 12.71, 8.96], [6.22, 11.04, 7.17], [5.29, 4.54, 4.61], [13.2, 12.81, 11.76], [2.01, 3.18, 1.78], [1.31, 8.55, 10.7], [6.77, 6.48, 6.41], [10.87, 4.71, 10.04], [2.41, 1.71, 5.61], [0.43, 10.06, 0.7], [6.8, 6.19, 2.21], [9.88, 3.75, 2.1], [5.42, 8.11, 10.95], [11.11, 0.64, 0.91], [3.46, 13.74, 6.82], [8.43, 9.51, 14.11], [4.24, 11.91, 9.8], [9.48, 0.48, 11.37], [6.34, 1.45, 10.74], [0.36, 12.7, 1.74], [0.59, 10.34, 4.72], [6.61, 12.29, 13.37], [8.11, 2.62, 7.54], [9.13, 4.85, 6.04], [11.78, 13.29, 4.15], [4.61, 5.42, 10.47], [12.83, 8.37, 7.67], [10.1, 13.46, 6.29], [7.21, 12.55, 3.09], [7.58, 4.87, 10.24], [0.01, 4.75, 6.08], [2.69, 9.36, 8.44], [11.73, 2.88, 6.08], [0.51, 2.51, 9.44], [12.6, 4.79, 0.43], [8.7, 10.16, 3.48], [10.33, 7.57, 0.57], [2.32, 12.6, 11.76], [13.11, 6.05, 3.85], [14.23, 13.2, 7.47], [7.89, 4.69, 13.01], [8.41, 8.33, 8.12], [14.25, 6.85, 13.77], [9.76, 10.67, 10.22], [1.0, 2.42, 13.49]]}}, "density": {"method": "The volume that VASP's r²SCAN+rVV10 gave after the learned potential's quench.", "known_error": "It was about 4% under the measured density in 32 chalcogenide glasses and films.", "g_per_cm3": 6.47}, "thermal_conductivity": {"method": "Calculated by the harmonic theory of Allen and Feldman, in r²SCAN+rVV10 without spin, by our plane-wave PAW DFT code. That relaxed the cell's atoms again at its volume, to 0.003 eV/Å, and found its force constants by perturbation theory, at 420 eV and Γ. They were interpolated to 4×4×4 wavevectors. The long-ranged forces of the Born charges are left out in this cell, where the filled and empty levels at that k-point, which may be a defect's, lie within 0.5 eV, and the levels there are smeared by 0.05 eV. A mode's diffusivity sums its couplings to the others by the heat flux, and we gave that sum's delta function a Gaussian's standard deviation of 0.29 meV, which is four spacings of the lower half of the modes. The modes have Bose–Einstein statistics, and the structure is frozen at every temperature. Anharmonicity, the long free paths of sound waves, any electrons' heat and a film's interfaces are left out.", "known_error": "It usually reads low, and it failed its check on changes. For about 35 chalcogenide glasses and films at room temperature, it gave a median of about 0.75 of the measured value, and 0.6 to 1.15 for eight in ten. Most bulk selenides read about 0.7, as did Ge₂Sb₂Te₅, the best-measured film, while one laboratory's films and two Te-rich glasses mostly read high. It followed the changes among bulk Ge–Ga–Se glasses, but among like tellurides it did worse than assuming none. Other temperatures are unchecked, and many such glasses soften or crystallise below 600 K.", "cautions": ["Some of these results are doubtful; see the notes after them."], "at_300_k_w_per_m_k": 0.16, "along_x_y_and_z_at_300_k_w_per_m_k": [0.178, 0.15, 0.15], "by_temperature_w_per_m_k": {"100 K": 0.151, "150 K": 0.156, "200 K": 0.158, "250 K": 0.159, "300 K": 0.16, "400 K": 0.16, "500 K": 0.16, "600 K": 0.16}, "notes_on_the_results": {"cautions": ["In this cell, some interpolated modes away from Γ are imaginary, and are left out."]}}, "run_times": ["r²SCAN+rVV10 relaxation, perturbation theory and Allen–Feldman sums in our DFT code (97 atoms): 5,123 s on 16 vCPUs (AMD EPYC)."]}